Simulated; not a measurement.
{"molecule": "AlMe(PH3)", "what": "The cross section and rate for the ionisation of methyl(phosphine)aluminium by electrons, with its polarisability, in the gas", "formula": "CH6AlP", "ligands": {"Me": "methyl", "PH3": "phosphine"}, "about": "Each species is calculated as one molecule in vacuum, in its lowest form found. Molecules are chosen to fill series, and some have never been made.", "series": ["The ions of MMe(PH3), in the gas", "The ions of Al(PH3)X, in the gas", "The ions of AlMeL (L neutral), in the gas", "The ions of AlMeₙ(PH3), in the gas"], "method": {"structure": "The lowest form found of the neutral, a singlet, from starts that the learned potential OrbMol-v2 proposed. It was relaxed in ωB97X-D3(BJ), in PySCF.", "cross_section": "The binary-encounter-Bethe (BEB) model of Kim and Rudd (Phys. Rev. A 50, 3954), a formula with no fitted constant, on the binding and kinetic energies of Hartree–Fock orbitals from PySCF 2.15.1. Those are in def2-TZVP. The level with the largest share (96%) of the orbital that ωB97X-D3(BJ)'s ion lacks is moved to ωB97M-V's vertical ionisation energy, as is any that lies above that, and the others keep Hartree–Fock's energies, which are often too deep. The rates depend strongly on those levels, so they're rougher than the peak. It's the total over all the ions that a collision gives, but leaves out excitation followed by autoionisation. Orbitals of like energies are listed together. Atoms beyond Ne have that basis uncontracted, and SBKJC core potentials, after Huo and Kim (Chem. Phys. Lett. 319, 576). Ionisation from those cores is left out.", "on_G₀W₀'s_levels": "The same sum, on ωB97X-D3(BJ)'s orbitals in that basis, with their binding energies from PySCF's G₀W₀ (density-fitted, by analytic continuation), and with no level moved. Each estimates a band of the photoelectron spectrum, without spin–orbit coupling, though beyond about 20 eV a real band often breaks up into satellites. Levels that DFT puts deeper than 40 eV only keep DFT's energies, and are marked so. A level's make-up is Löwdin's, in the free atoms' orbitals.", "dipole_and_polarisability": "ωB97M-V without its VV10 term, in PySCF, with all electrons in x2c-TZVPPall and diffuse functions. The polarisability is the electronic part alone, from the dipole in small static fields."}, "checks_against_measurements": ["On 13 measured peak cross sections of main-group molecules (etchants, CO2 and halides of Si, Ga, Ge and Sn), BEB on Hartree–Fock's levels is off by a mean of 1.54 Å² (20.6%), and it misses the limits that were set beforehand (20% in values, 50% in their differences, and 85% of those with the right sign). Its mean signed error is -9.8%, and its largest is 3.71 Å². Its differences between related molecules are 38% off, and 10 of the 11 that are clearly not zero have the right sign. On those 13, BEB on G₀W₀'s levels is off by 22.7%, and misses the limits too. On 7 more (alcohols, oxides of nitrogen and C2H2), which are too few to judge, the two are off by 12.5% and 20.6%, or 16.1% and 19.5% with a rough value for SiMe4.", "The rates, and the cross sections away from the peak, aren't checked.", "On 240 measured photoelectron bands up to 20 eV, of 50 small closed-shell molecules with no metal (matched in order), G₀W₀ is off by a mean of 0.24 eV (1.6%) and at most 1.0 eV, which passes the limit of 3% that was set beforehand. On 58 measured first bands of closed shells, many with heavy atoms, G₀W₀ is off by a mean of 0.15 eV (1.3%) and at most 0.5 eV, which passes the limit of 3% that was set beforehand. Radicals' aren't checked.", "On 16 measured polarisabilities (of hydrides, halides, three metallocenes and OsO4), ωB97M-V is off by a mean of 0.31 Å³ (3.6%), which passes the limit of 6% that was set beforehand, as do its trends. It had no case like this one, so this counts as unchecked."], "vertical_ionisation_energy_eV": {"ωB97M-V": 7.13, "PBE0-D3(BJ)": 6.96, "r²SCAN-D4": 6.85, "B2GP-PLYP-D3(BJ)": 7.02, "CCSD(T)": 7.2}, "Hartree–Fock_orbitals_[binding_eV,kinetic_eV,electrons]": [[7.0, 11.9, 2, "moved to the ionisation energy"], [10.8, 18.9, 2], [13.1, 15.2, 2], [14.2, 24.1, 4], [15.1, 16.9, 4], [23.9, 12.3, 2], [24.6, 29.4, 2], [304.1, 435.9, 2]], "BEB_cross_section_Å²": {"8 eV": 0.448, "10 eV": 1.44, "12 eV": 2.42, "15 eV": 3.96, "20 eV": 6.94, "30 eV": 10.3, "50 eV": 12.2, "70 eV": 12.0, "100 eV": 11.0, "200 eV": 8.05, "500 eV": 4.44, "1000 eV": 2.62}, "its_peak": {"eV": 56, "Å²": 12.2}, "BEB_rate_coefficient_for_Maxwellian_electrons_m³_per_s": {"kT = 2 eV": {"value": 1.5e-15, "with_the_methods'_highest_and_lowest_ionisation_energies": [1.4e-15, 1.8e-15]}, "kT = 3 eV": {"value": 7.2e-15, "with_the_methods'_highest_and_lowest_ionisation_energies": [6.9e-15, 8.2e-15]}, "kT = 5 eV": {"value": 3.1e-14, "with_the_methods'_highest_and_lowest_ionisation_energies": [3e-14, 3.3e-14]}, "kT = 10 eV": {"value": 1.2e-13, "with_the_methods'_highest_and_lowest_ionisation_energies": [1.1e-13, 1.2e-13]}}, "on_G₀W₀'s_levels": {"G₀W₀_levels_[binding_eV,kinetic_eV,electrons,make-up]": [[7.2, 13.9, 2, "45% Al 3s, 30% Al 3p"], [10.4, 19.1, 2, "43% P 3p, 27% C 2p"], [12.4, 14.7, 2, "35% C 2p, 30% Al 3s"], [13.4, 24.3, 4, "54% C 2p, 38% H 1s"], [14.4, 16.8, 4, "50% H 1s, 44% P 3p"], [21.4, 29.4, 2, "43% C 2s, 40% H 1s"], [21.6, 13.0, 2, "48% P 3s, 38% H 1s"], [278.1, 435.5, 2, "99% C 1s", "DFT's"]], "BEB_cross_section_Å²": {"8 eV": 0.345, "10 eV": 1.25, "12 eV": 2.24, "15 eV": 4.09, "20 eV": 7.26, "30 eV": 10.9, "50 eV": 12.9, "70 eV": 12.7, "100 eV": 11.7, "200 eV": 8.49, "500 eV": 4.67, "1000 eV": 2.75}, "its_peak": {"eV": 55, "Å²": 13.0}, "BEB_rate_coefficient_for_Maxwellian_electrons_m³_per_s": {"kT = 2 eV": 1.4e-15, "kT = 3 eV": 6.9e-15, "kT = 5 eV": 3.1e-14, "kT = 10 eV": 1.2e-13}, "agreement": "Its first level, at 7.25 eV, is 2% above ωB97M-V's vertical ionisation energy. Its peak is 6% above that on Hartree–Fock's levels, and its rate at kT = 3 eV is 4% below theirs."}, "in_ωB97M-V": {"dipole_moment_D": 2.31, "mean_polarisability_Å³": 14.2}, "atoms_in_ωB97X-D3(BJ)_Å": "Al 0.000 0.000 0.000; C 1.629 0.614 1.016; H 2.533 0.286 0.488; H 1.698 1.706 1.114; H 1.685 0.197 2.030; P -1.254 1.508 2.317; H -0.886 2.870 2.277; H -0.736 1.259 3.606; H -2.587 1.727 2.728", "run_times": ["ωB97X-D3(BJ) relaxations of a neutral species, with its vibrations, and its single points in four functionals and with spin–orbit coupling, and its ions at that structure, its Hartree–Fock orbitals and its dipole in small fields, in PySCF (9 atoms): 334 s on 4 vCPUs (AMD EPYC).", "ωB97X-D3(BJ) single points of a neutral and its cation, with the neutral's Hartree–Fock orbitals and G0W0 levels, in PySCF (9 atoms): 41 s on 4 vCPUs (Intel Xeon)."]}